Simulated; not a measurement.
{"formula": "CoSi", "space_group": "P2_13", "property": "dilute substitutional solute", "of": {"solute": "Ta"}, "method": {"name": "r²SCAN supercell, relaxed in a fixed cell and corrected for its strain", "program": "dft", "known_error": "In pure non-magnetic metals, plain r²SCAN missed 22 measured heats of solution by 0.13 eV on average and up to 0.5, 32 changes of volume by 0.6 Å³ and up to 3.8, with transition metals' the worst, and 18 bindings with a vacancy by 0.07 eV and up to 0.2, and all three heats at saturation were 0.3 to 0.7 eV too high; no compound was checked."}, "notes": ["One atom of Ta took the place of one of Si or Co in a supercell of 72 atoms that repeats every 9.8 Å, and the atoms were relaxed in the fixed cell. Each of two unlike sites was calculated.", "No site between the atoms was calculated. Each relaxation kept its starting symmetry, so a lower form with less would have been missed. Zero-point motion and the entropy of vibrations are left out."], "caution": "The crystal's structure or ground state is in some doubt; see the notes after the results.", "structure": {"cell": {"a": 4.383}, "sites": [["Co", "4a", 0.1043, 0.1043, 0.1043], ["Si", "4a", 0.4064, 0.4064, 0.4064]], "relaxed_in": "r²SCAN", "starting_structure": "a measured one from the Crystallography Open Database"}, "values": {"replaces": "Si", "heat_of_solution_from_its_element_eV": 0.55, "chemical_potential_of_the_replaced_atom_for_that_heat_from_its_element_eV": -0.96, "heat_of_solution_at_saturation_eV": 1.72, "change_of_volume_Å3_per_solute_atom": 8.4}, "ground_state": {"method": "r²SCAN", "program": "dft", "energy_above_hull_meV_per_atom": 0, "magnetic_order": "none"}, "notes_on_the_results": {"notes": ["Its heat of solution on Si is 0.55 eV, counted from bcc Ta (space group Im-3m). That is for the growth of the host that favours the solute most, with a chemical potential, counted from the element at 0 K, of −0.96 eV for Si, in equilibrium with elemental Co. It would be 2.17 eV on Co, in the growth that favours each. At saturation the heat on Si is 1.72 eV, with chemical potentials, counted from the elements at 0 K, of −1.07 eV for Ta and −0.86 eV for Si, in equilibrium with solid TaCoSi from the Materials Project and solid Ta₆Co₁₆Si₇ from the Materials Project. The higher that is, the less dissolves.", "Relaxing moves the nearest atoms: 7 Co by 0.04 to 0.17 Å outwards; 6 Si by 0.03 Å outwards on average. By the cell's stress and the host's bulk modulus, each atom of Ta would swell the crystal by 8.4 Å³, or 80% of a mean atom's volume. For the fixed cell's strain, 0.05 eV has been taken off its energy there. For so large a misfit, larger cells changed the heats by up to 0.2 eV in our tests. The Ta has next to no moment.", "The remaining notes are on the crystal's structure and ground state.", "Learned potentials relaxed some other structures of this formula and put them higher, and DFT didn't calculate them, so one may still be lower."]}, "run_times": {"this_property": ["Choice of a supercell: 2 s on 16 vCPUs (AMD EPYC).", "r²SCAN single point, 3 runs (8 atoms, 1,944 k-points): 4 s each on one H100 GPU, summing to 11 s.", "r²SCAN single point, 3 runs (72 atoms): from 1.7 min (3×3×3 k-mesh, spin-polarised) to 6.1 min (6×6×6 k-mesh) on 16 vCPUs (AMD EPYC), summing to 11 min.", "r²SCAN single point (72 atoms, 6×6×6 k-mesh, spin-polarised): 10 min on 32 vCPUs (AMD EPYC).", "r²SCAN relaxation in a fixed cell, 5 runs (72 atoms, 3×3×3 k-mesh): from 63 s (4 steps) to 4.3 min (spin-polarised, 5 steps) on 16 vCPUs (AMD EPYC), summing to 10 min.", "Together these used 11 vCPU-hours and 11 s of an H100.", "Its runs, timed or not, include those on the perfect crystal, but not any shared ones behind its elements' energies and its competing phases."]}}